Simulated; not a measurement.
{"formula": "Na2CeCu2Te4", "space_group": "C2/m", "property": "magnetic moments under pressure", "method": {"name": "r²SCAN+rVV10, from cells of slightly less and more volume with the shape and atoms relaxed, at 0 K", "program": "dft", "known_error": "In our tests of r²SCAN on three strongly magnetic metals, the net moment's fall with pressure was within 12% of the measured one in two of them, but three times too small in YFe₂, and in 29 crystals whose d ln m/d ln V was 1 or more, another meta-GGA found no magnetic order in half, and typically differed by a factor of two in the rest."}, "notes": ["The values leave out spin–orbit coupling.", "The remaining notes are on the crystal's structure and ground state.", "r²SCAN leaves the 4f electron of trivalent Ce at the Fermi level, which can make an insulator a metal. A partly filled 4f shell has several states in r²SCAN, and a calculation can end in one that is up to 0.1 eV per atom above the lowest."], "caution": "The crystal's structure or ground state is in some doubt; see the notes after the results.", "structure": {"cell": {"a": 15.596, "b": 4.198, "c": 8.164, "beta": 113.36}, "sites": [["Na", "4i", 0.1268, 0, 0.5593], ["Ce", "2a", 0, 0, 0], ["Cu", "4i", 0.3087, 0, 0.9995], ["Te", "4i", 0.2151, 0, 0.2102], ["Te", "4i", 0.48, 0, 0.2561]], "relaxed_in": "r²SCAN+rVV10", "starting_structure": "a calculated one, made by putting other elements into a structure from the Materials Project or the Crystallography Open Database and relaxing it with the learned potential PET-OMat"}, "values": {"log_moment_slope_with_log_volume": 5.35, "hydrostatic_bulk_modulus_GPa": 27.9}, "ground_state": {"method": "r²SCAN+rVV10", "program": "dft", "energy_above_hull_meV_per_atom": 36, "magnetic_order": "antiferromagnetic", "kind_of_order_is_decided_in_this_method": false}, "notes_on_the_results": {"notes": ["With 2% less and more volume (steps of 0.02 in ln V), and the shape and atoms relaxed, in the same magnetic order, the pressure changes by +0.58 and −0.54 GPa, which is a bulk modulus of 27.9 GPa. Each 1% of volume changes a by 0.47%, b by 0.09% and c by 0.61%, and the angles too.", "The integral of the spin density's size, which is 0.08 μB per atom, changes by −13.17% when squeezed and by +8.22% when stretched, so d ln m/d ln V is 5.35.", "The remaining notes are on the crystal's structure and ground state.", "The magnetic order is undecided, since the lowest states are too close to rank with confidence. DFT often gives a metal weak moments that the real one lacks, so this one's may not be real."]}, "run_times": {"this_property": ["r²SCAN+rVV10 relaxation in a fixed cell, 9 runs (18 atoms, 192 k-points, spin-polarised): from 2.8 min (4 steps) to 11 min (6 steps) on 16 vCPUs (AMD EPYC), summing to 51 min."]}}